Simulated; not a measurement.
{"formula": "URu2Si2", "space_group": "I4/mmm", "property": "a calculation that gave no result", "of": "the optical frequencies, with the atoms that move in each", "method": {"name": "lattice dynamics at Γ, starting from the crystal as relaxed in r²SCAN0", "program": "our DFT code", "in_general": "The harmonic frequencies at the zone centre of the primitive cell are calculated in the ground state's own method and magnetic order, for a metal or an insulator. They leave out the longitudinal shift, anharmonicity and the rest of the zone, so they can't show that a crystal is stable. Against 15 or more crystals' measurements, r²SCAN's and HSE06's highest frequency was typically 2 or 3% off, more if soft. Our DFT code gives the force constants, or VASP the forces on displaced atoms, from which our own scripts take them. The scripts impose the crystal's symmetry and the acoustic sum rule, and find the modes."}, "notes": ["Its times may leave out other runs that it had begun."], "structure": {"cell": {"a": 4.159, "c": 9.528}, "sites": [["U", "2a", 0, 0, 0], ["Ru", "4d", 0, 0.5, 0.25], ["Si", "4e", 0, 0, 0.3654]], "relaxed_in": "r²SCAN0", "starting_structure": "a measured one from the Crystallography Open Database"}, "notes_on_the_results": {"notes": ["It was stopped before it finished."]}, "run_times": {"this_calculation": ["Our DFT code, r²SCAN0 finite-difference Γ-point phonons with their ground state, unfinished (5 atoms, 1,176 k-points, spin-polarised): 10 h on 32 vCPUs (AMD EPYC)."]}}